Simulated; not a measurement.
{"formula": "Li4GeS4", "space_group": "Pnma", "property": "relaxed structure and ground state", "method": {"name": "B3LYP", "program": "dft", "in_general": "The crystal is relaxed with density functional theory in a plane-wave PAW code, using B3LYP, a hybrid functional that was fitted to molecules, with a fifth of exact exchange, with spin. DFT starts from a learned potential's guess (PET-MAD or PET-OMat) where that lies near the starting structure, and from the starting structure too where the guess goes far. A few collinear magnetic orders are tried wherever a moment survives, and the relaxation keeps the starting symmetry unless such an order lowers it. All this is at 0 K, for perfectly ordered crystals, without zero-point energy, spin–orbit coupling, a Hubbard U or long-range dispersion forces. Here r²SCAN relaxes each crystal first and searches its magnetic orders. B3LYP then relaxes it again on a coarser k-mesh, and its energy is corrected to the usual mesh by the change that r²SCAN shows between the two. In HSE06, where we tested it, that leaves an error of about 2 meV per atom in an insulator, and up to 20 in a metal. Where both functionals give a crystal no moments and a gap of over 0.15 eV, and r²SCAN shows that the coarser mesh displaces its structure, that is corrected in the same way."}, "structure": {"cell": {"a": 14.101, "b": 7.824, "c": 6.303}, "sites": [["Li", "4a", 0, 0, 0], ["Li", "4c", 0.0869, 0.25, 0.3722], ["Li", "8d", 0.1783, 0.5041, 0.8144], ["Ge", "4c", 0.4104, 0.25, 0.8475], ["S", "4c", 0.0625, 0.25, 0.7664], ["S", "4c", 0.4117, 0.25, 0.201], ["S", "8d", 0.1559, 0.5137, 0.2142]], "relaxed_in": "B3LYP", "starting_structure": "a measured one from the Crystallography Open Database", "before_relaxation": {"space_group": "Pnma", "cell": {"a": 14.034, "b": 7.755, "c": 6.15}, "sites": [["Li", "4a", 0, 0, 0], ["Li", "4c", 0.0873, 0.25, 0.3685], ["Li", "8d", 0.1768, 0.5027, 0.8003], ["Ge", "4c", 0.4108, 0.25, 0.8506], ["S", "4c", 0.061, 0.25, 0.7685], ["S", "4c", 0.4129, 0.25, 0.2034], ["S", "8d", 0.1572, 0.5149, 0.2242]]}}, "values": {"volume_Å3_per_atom": 19.32, "density_g_per_cm3": 2.18, "formation_energy_eV_per_atom": -1.257, "band_gap_eV": 3.96, "least_direct_gap_eV": 4.08, "magnetic_order": "none"}, "measured": ["Measured at an unlisted temperature: a = 14.034 Å, b = 7.755 Å and c = 6.150 Å (Solid State Ionics 154, 789, 2002; COD 1531922). The relaxed volume is 3.9% larger. In the measured cell, the relaxed fractional coordinates put every atom within 0.09 Å of its measured place."], "notes_on_the_results": {"notes": ["Relaxed Li₄GeS₄: space group Pnma, 36 atoms in the primitive cell, 19.32 Å³ per atom, 2.18 g/cm³", "Neighbours: Li1 has 6 S (2 at 2.58, 2 at 2.60 and 2 at 2.99 Å) and 2 Li at 2.77 Å [LiS₆ octahedron, uneven bonds]. Li2 and Li3 have 4 S at 2.41 to 2.59 Å [LiS₄, with angles of 93 to 122°]. Ge has 4 S (1 at 2.23, 2 at 2.24 and 1 at 2.26 Å) [GeS₄ tetrahedron, angles 106 to 112°]. S1 has 1 Ge at 2.26 Å and 5 Li (1 at 2.51, 2 at 2.59 and 2 at 2.60 Å). S2 has 1 Ge at 2.23 Å and 5 Li (2 at 2.41, 1 at 2.51 and 2 at 2.99 Å). S3 has 1 Ge at 2.24 Å and 4 Li at 2.42 to 2.58 Å. The shortest Li–Ge distance is 3.05 Å.", "Formation energy: −1.257 eV per atom, from bcc Li (space group Im-3m), Ge (space group Fd-3m) and orthorhombic S₈ (space group Fddd).", "Magnetism: no moments.", "r²SCAN had relaxed the crystal to 18.66 Å³ per atom.", "Band gap (B3LYP): 3.96 eV, indirect, from Γ to a point near k = (0, 0, 0.33). The least direct gap is 4.08 eV, at Γ. On this structure r²SCAN's gap is 2.91 eV, and its least direct gap is 3.02 eV. Here k is in the reciprocal axes of the conventional cell."]}, "run_times": {"this_calculation": ["The learned potential PET-MAD, first guess at the structure, which DFT may not use (36 atoms): 14 s on 4 vCPUs (Intel Xeon).", "r²SCAN single point, 3 runs (36 atoms): from 8 s to 11 s (both of those: 60 k-points) on 16 vCPUs (AMD EPYC), summing to 30 s.", "r²SCAN single point (36 atoms, 8 k-points): 10 s on 4 vCPUs (AMD EPYC).", "r²SCAN relaxation (36 atoms, 18 k-points, 5 steps): 12 s on 16 vCPUs (AMD EPYC).", "B3LYP relaxation (36 atoms, 8 k-points, 6 steps): 86 s on 16 vCPUs (AMD EPYC).", "r²SCAN single point with band energies, 3 runs (36 atoms, 18 k-points): from 7 s (bands at 18 k-points) to 26 s (bands at 36 k-points) on 16 vCPUs, summing to 40 s.", "B3LYP single point (36 atoms, 18 k-points): 16 s on 32 vCPUs (AMD EPYC).", "Together these used 55 vCPU-minutes."]}}